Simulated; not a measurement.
{"material": "Fe(110) on YF₃(001) (β-YF₃ structure)", "family": "metal films on oxides and halides", "design": {"metal": "Fe(110)", "substrate": "YF3(001)"}, "interface": "Fe(110) on YF₃(001) (β-YF₃ structure)", "metal_structure": "bcc", "model": "A clean film on a clean face, at 0 K. It is strained to a common cell with at least six of its atoms to a layer, and never to a smaller one or a multiple of that, even where the two lattices match, so it usually meets the face at many different sites. The work of adhesion is the work to part them, or twice the metal's surface energy if that is less. The contact angle follows from it by the Young–Dupré equation.", "method": "r²SCAN+rVV10 with PAW at 450 eV, in the DFT code. The learned potential PET-MAD searched for the face's reconstruction and the film's placing, and DFT relaxed the lowest that it found, with the ceramic's lower half held and the film's outer layers rigid. There is no dipole correction. Each material's crystal and surface energy, and an insulator's band edges, were calculated once beforehand, and aren't among this design's timed runs.", "check_against_measurements": {"summary": "The work of adhesion was compared with published wetting, mostly read at second hand (Harding 1970, Ogino 1973, Li 1992, Gladkikh 2015, and others). Nearly all is of liquid drops, whose works were divided by 0.78, the median ratio of the liquids' measured tensions to the calculated surface energies. On 46 pairs, changes were 0.73 J/m² off, against 0.84 for predicting none, but changes of substrate alone were no better than predicting none, and Fe, Co and Ni on silica came out about 1 J/m² too low. So the least change is supported only for a change of metal. A single contact angle, fitted to all pairs, does better, at 0.60. Pairs that reacted in the laboratory were left out, though some are allowed here, such as Ti on MgO. The angle was not scored, and the height and the barrier are unchecked. Three pairs that were found later, on Y₂O₃ and BaTiO₃, were missed by 0.4 to 0.6 J/m², and leave those figures nearly as they are. Only 16 of the listed crystals were compared, so the rest are unchecked, as are films of Sb, Bi and compounds.", "properties": {"work of adhesion": {"bar": "missed, with an error in a change of 0.73 J/m² where at most 0.45 was allowed, and 73% of signs right where 80% were needed", "least_change_taken_as_resolved": "0.8 J/m²"}}, "failed": {"a work of adhesion's change between two substrates": "an error in a change of 0.68 J/m², against a bar of 0.45 and 0.60 for predicting no change"}}, "warnings": ["PET-MAD has no spin and distorts iron films, so this placing is little better than random. A defect left in the film can lower the work by about 0.25 J/m².", "The pair was screened for reactions by a potential with no spin, which can miss this metal's."], "caution": "Some of these results are doubtful; see the notes after them.", "work_of_adhesion_J_per_m2": 0.87, "work_to_part_J_per_m2": 0.87, "work_to_part_before_sides_relax_J_per_m2": 1.35, "work_to_part_by_PET_MAD_J_per_m2": 1.07, "given_back_as_sides_relax_J_per_m2": {"film": 0.1, "ceramic": 0.37}, "contact_angle_degrees": 134, "metal_surface_energy_J_per_m2": 2.84, "ceramic_surface_energy_mean_of_both_faces_J_per_m2": 1.05, "first_layer_above_highest_ceramic_atom_angstrom": 1.8, "first_layer_to_nearest_ceramic_atom": {"Fe–F": {"least_angstrom": 2.07, "mean_angstrom": 2.72, "film_atoms": 15, "film_atoms_near_the_least": 7, "near_means_within_angstrom": 0.35}, "Fe–Y": {"least_angstrom": 3.02, "mean_angstrom": 3.47, "film_atoms": 15, "film_atoms_near_the_least": 8, "near_means_within_angstrom": 0.35}}, "in_the_top_angstrom_of_a_cell_of_the_bare_face": "3 F and 1 Y", "area_angstrom2": 87.0, "film_principal_strains": [0.0297, -0.022], "angle_as_laid_between_film_shortest_in_plane_bond_and_face_shortest_repeat_degrees": 0.0, "k_mesh": [4, 2, 1], "electron_barrier_with_HSE06_edges_eV": 3.73, "ceramic_HSE06_gap_on_its_mesh_eV": 10.32, "barrier_range_over_the_middle_atoms_eV": 0.79, "barrier_definition": "The bulk's HSE06 conduction edge, lined up on the electrostatic potential at the slab's middle atoms, less the slab's r²SCAN+rVV10 Fermi level. The range is the span of those atoms' line-ups. That span is between single sites of a thin, relaxed slab, and isn't the mean's error. In 173 test designs the innermost atoms alone moved the mean by at most about 0.25 eV.", "bulk_HSE06_and_r2SCAN_edges_seconds_on_16_CPUs": 31, "crystals": ["YF₃ is indexed in Pnma, with a = 6.364 Å, b = 6.838 Å, c = 4.347 Å, as DFT relaxed it. It started from the Crystallography Open Database's entry 4124705, which PET-MAD relaxed first."], "structure_relaxed_by_PET_MAD": {"cell_angstrom": [[0.0, 6.838, 0.0], [-12.729, 0.0, 0.0], [0.0, 0.0, 26.837]], "elements": ["F", "F", "F", "F", "F", "F", "Y", "Y", "Y", "Y", "F", "F", "F", "F", "F", "F", "F", "F", "F", "F", "F", "F", "Y", "Y", "Y", "Y", "F", "F", "F", "F", "F", "F", "F", "F", "F", "F", "F", "F", "Y", "Y", "Y", "Y", "F", "F", "F", "F", "F", "F", "F", "F", "F", "F", "F", "F", "Y", "Y", "Y", "Y", "F", "F", "F", "F", "F", "F", "Fe", "Fe", "Fe", "Fe", "Fe", "Fe", "Fe", "Fe", "Fe", "Fe", "Fe", "Fe", "Fe", "Fe", "Fe", "Fe", "Fe", "Fe", "Fe", "Fe", "Fe", "Fe", "Fe", "Fe", "Fe", "Fe", "Fe", "Fe", "Fe", "Fe", "Fe", "Fe", "Fe", "Fe", "Fe", "Fe", "Fe", "Fe", "Fe", "Fe", "Fe", "Fe", "Fe", "Fe", "Fe", "Fe", "Fe", "Fe", "Fe", "Fe", "Fe", "Fe", "Fe", "Fe", "Fe", "Fe", "Fe", "Fe", "Fe", "Fe"], "positions_angstrom": [[-3.843, 3.184, 5.501], [-10.208, 3.184, 5.501], [-3.842, 0.232, 5.5], [-10.207, 0.232, 5.5], [-6.093, 5.128, 6.167], [-12.457, 5.128, 6.167], [-2.383, 1.709, 6.3], [-8.748, 1.709, 6.3], [-3.988, 5.128, 6.665], [-10.352, 5.128, 6.665], [-0.283, 1.709, 6.825], [-6.647, 1.709, 6.825], [-2.026, 3.858, 6.897], [-8.39, 3.858, 6.897], [-2.026, 6.398, 6.897], [-8.39, 6.398, 6.897], [-5.208, 3.779, 8.04], [-11.573, 3.779, 8.04], [-5.208, 6.478, 8.039], [-11.573, 6.478, 8.039], [-3.347, 1.71, 8.199], [-9.711, 1.71, 8.199], [-0.738, 5.129, 8.245], [-7.102, 5.129, 8.245], [-5.532, 1.71, 8.853], [-11.897, 1.71, 8.853], [-3.043, 5.129, 8.955], [-9.408, 5.129, 8.955], [-1.056, 2.987, 9.094], [-7.421, 2.987, 9.094], [-1.056, 0.432, 9.094], [-7.421, 0.432, 9.094], [-4.197, 2.991, 10.261], [-10.563, 2.981, 10.258], [-4.192, 0.427, 10.276], [-10.56, 0.436, 10.259], [-6.148, 5.138, 10.431], [-12.522, 5.131, 10.41], [-2.32, 1.715, 10.542], [-8.686, 1.709, 10.554], [-3.916, 5.134, 11.021], [-10.344, 5.126, 10.956], [-0.116, 1.692, 11.154], [-6.496, 1.693, 11.168], [-2.059, 3.861, 11.361], [-8.469, 3.861, 11.431], [-2.026, 6.434, 11.409], [-8.474, 6.398, 11.435], [-5.115, 3.874, 12.494], [-11.524, 3.863, 12.502], [-5.163, 6.382, 12.54], [-11.464, 6.357, 12.525], [-3.325, 1.7, 12.518], [-9.684, 1.722, 12.526], [-0.736, 5.103, 12.75], [-7.059, 5.14, 12.69], [-5.393, 1.691, 13.128], [-11.758, 1.703, 13.108], [-2.806, 5.199, 13.525], [-8.939, 5.08, 13.876], [-0.956, 2.978, 13.582], [-7.116, 3.036, 13.634], [-0.66, 0.329, 13.832], [-7.251, 0.385, 13.751], [-7.965, 7.596, 15.78], [-5.348, 5.141, 15.67], [-6.666, 9.93, 15.622], [-10.549, 7.638, 15.917], [-7.962, 5.132, 15.648], [-9.269, 9.863, 15.709], [-13.081, 7.547, 15.829], [-10.469, 5.19, 15.645], [-11.681, 9.948, 15.755], [-15.698, 7.645, 15.877], [-12.905, 5.11, 15.758], [-14.224, 9.919, 15.597], [-5.396, 7.589, 15.982], [-15.543, 5.16, 15.527], [-16.831, 9.91, 15.706], [-6.823, 8.548, 17.508], [-6.621, 6.097, 17.337], [-5.409, 3.833, 17.477], [-9.314, 8.552, 17.516], [-9.116, 6.163, 17.368], [-7.928, 3.834, 17.479], [-11.917, 8.53, 17.53], [-11.634, 6.138, 17.407], [-10.447, 3.878, 17.508], [-14.422, 8.559, 17.48], [-14.278, 6.119, 17.332], [-13.072, 3.802, 17.507], [-16.955, 8.554, 17.549], [-16.706, 6.083, 17.372], [-15.523, 3.867, 17.445], [-8.406, 7.665, 19.319], [-7.558, 5.386, 19.319], [-6.709, 9.945, 19.319], [-10.952, 7.665, 19.319], [-10.103, 5.386, 19.319], [-9.255, 9.945, 19.319], [-13.498, 7.665, 19.319], [-12.649, 5.386, 19.319], [-11.801, 9.945, 19.319], [-16.044, 7.665, 19.319], [-15.195, 5.386, 19.319], [-14.346, 9.945, 19.319], [-5.86, 7.665, 19.319], [-17.741, 5.386, 19.319], [-16.892, 9.945, 19.319], [-7.558, 8.805, 21.337], [-6.709, 6.526, 21.337], [-5.86, 4.246, 21.337], [-10.103, 8.805, 21.337], [-9.255, 6.526, 21.337], [-8.406, 4.246, 21.337], [-12.649, 8.805, 21.337], [-11.801, 6.526, 21.337], [-10.952, 4.246, 21.337], [-15.195, 8.805, 21.337], [-14.346, 6.526, 21.337], [-13.498, 4.246, 21.337], [-17.741, 8.805, 21.337], [-16.892, 6.526, 21.337], [-16.044, 4.246, 21.337]]}, "structure_relaxed_by_DFT": {"cell_angstrom": [[0.0, 6.838, 0.0], [-12.729, 0.0, 0.0], [0.0, 0.0, 26.837]], "elements": ["F", "F", "F", "F", "F", "F", "Y", "Y", "Y", "Y", "F", "F", "F", "F", "F", "F", "F", "F", "F", "F", "F", "F", "Y", "Y", "Y", "Y", "F", "F", "F", "F", "F", "F", "F", "F", "F", "F", "F", "F", "Y", "Y", "Y", "Y", "F", "F", "F", "F", "F", "F", "F", "F", "F", "F", "F", "F", "Y", "Y", "Y", "Y", "F", "F", "F", "F", "F", "F", "Fe", "Fe", "Fe", "Fe", "Fe", "Fe", "Fe", "Fe", "Fe", "Fe", "Fe", "Fe", "Fe", "Fe", "Fe", "Fe", "Fe", "Fe", "Fe", "Fe", "Fe", "Fe", "Fe", "Fe", "Fe", "Fe", "Fe", "Fe", "Fe", "Fe", "Fe", "Fe", "Fe", "Fe", "Fe", "Fe", "Fe", "Fe", "Fe", "Fe", "Fe", "Fe", "Fe", "Fe", "Fe", "Fe", "Fe", "Fe", "Fe", "Fe", "Fe", "Fe", "Fe", "Fe", "Fe", "Fe", "Fe", "Fe", "Fe", "Fe"], "positions_angstrom": [[-3.843, 3.184, 5.501], [-10.208, 3.184, 5.501], [-3.842, 0.232, 5.5], [-10.207, 0.232, 5.5], [-6.093, 5.128, 6.167], [-12.457, 5.128, 6.167], [-2.383, 1.709, 6.3], [-8.748, 1.709, 6.3], [-3.988, 5.128, 6.665], [-10.352, 5.128, 6.665], [-0.283, 1.709, 6.825], [-6.647, 1.709, 6.825], [-2.026, 3.858, 6.897], [-8.39, 3.858, 6.897], [-2.026, 6.398, 6.897], [-8.39, 6.398, 6.897], [-5.208, 3.779, 8.04], [-11.573, 3.779, 8.04], [-5.208, 6.478, 8.039], [-11.573, 6.478, 8.039], [-3.347, 1.71, 8.199], [-9.711, 1.71, 8.199], [-0.738, 5.129, 8.245], [-7.102, 5.129, 8.245], [-5.532, 1.71, 8.853], [-11.897, 1.71, 8.853], [-3.043, 5.129, 8.955], [-9.408, 5.129, 8.955], [-1.056, 2.987, 9.094], [-7.421, 2.987, 9.094], [-1.056, 0.432, 9.094], [-7.421, 0.432, 9.094], [-4.19, 2.991, 10.248], [-10.544, 2.984, 10.236], [-4.191, 0.432, 10.252], [-10.546, 0.434, 10.232], [-6.14, 5.127, 10.398], [-12.505, 5.129, 10.38], [-2.311, 1.715, 10.552], [-8.678, 1.708, 10.563], [-3.908, 5.136, 11.028], [-10.32, 5.128, 10.961], [-0.09, 1.709, 11.101], [-6.48, 1.719, 11.119], [-2.054, 3.864, 11.336], [-8.469, 3.864, 11.442], [-2.038, 6.414, 11.342], [-8.469, 6.383, 11.411], [-5.107, 3.879, 12.487], [-11.472, 3.879, 12.48], [-5.145, 6.387, 12.488], [-11.453, 6.378, 12.481], [-3.325, 1.695, 12.497], [-9.681, 1.706, 12.496], [-0.699, 5.129, 12.705], [-7.045, 5.139, 12.716], [-5.394, 1.71, 13.094], [-11.757, 1.716, 13.097], [-2.732, 5.184, 13.536], [-8.866, 5.16, 13.988], [-0.898, 3.015, 13.509], [-7.153, 3.059, 13.631], [-0.809, 0.397, 13.575], [-7.252, 0.432, 13.579], [-8.291, 7.56, 15.595], [-5.01, 5.258, 15.787], [-6.605, 9.886, 15.738], [-10.894, 7.577, 15.924], [-7.48, 5.281, 15.91], [-9.255, 9.776, 15.811], [-13.397, 7.506, 15.687], [-10.114, 5.249, 15.687], [-11.715, 9.841, 15.902], [-16.024, 7.555, 15.814], [-12.596, 5.257, 15.926], [-14.222, 9.836, 15.603], [-5.752, 7.55, 15.925], [-15.194, 5.238, 15.583], [-16.813, 9.827, 15.863], [-7.488, 8.684, 17.746], [-6.651, 6.402, 17.831], [-5.796, 4.117, 17.803], [-10.026, 8.695, 17.826], [-9.195, 6.405, 17.735], [-8.353, 4.115, 17.786], [-12.596, 8.671, 17.793], [-11.75, 6.404, 17.827], [-10.882, 4.147, 17.809], [-15.106, 8.694, 17.75], [-14.299, 6.396, 17.736], [-13.468, 4.101, 17.791], [-17.655, 8.695, 17.83], [-16.828, 6.399, 17.787], [-15.964, 4.139, 17.777], [-8.341, 7.541, 19.807], [-7.492, 5.261, 19.807], [-6.644, 9.82, 19.807], [-10.886, 7.541, 19.807], [-10.038, 5.261, 19.807], [-9.189, 9.82, 19.807], [-13.432, 7.541, 19.807], [-12.584, 5.261, 19.807], [-11.735, 9.82, 19.807], [-15.978, 7.541, 19.807], [-15.129, 5.261, 19.807], [-14.281, 9.82, 19.807], [-5.795, 7.541, 19.807], [-17.675, 5.261, 19.807], [-16.826, 9.82, 19.807], [-7.492, 8.68, 21.825], [-6.644, 6.401, 21.825], [-5.795, 4.122, 21.825], [-10.038, 8.68, 21.825], [-9.189, 6.401, 21.825], [-8.341, 4.122, 21.825], [-12.584, 8.68, 21.825], [-11.735, 6.401, 21.825], [-10.886, 4.122, 21.825], [-15.129, 8.68, 21.825], [-14.281, 6.401, 21.825], [-13.432, 4.122, 21.825], [-17.675, 8.68, 21.825], [-16.826, 6.401, 21.825], [-15.978, 4.122, 21.825]]}, "notes_on_the_results": {"warnings": ["The first layer's atoms have moved sideways against one another by 1.2 Å in rms, so that layer has turned or rearranged under the rest of the film, and the results are for that structure. In PET-MAD this placing takes 1.07 J/m² to part, against a median of 1.05 for all 16."]}, "run_times": ["search of a film's placings with PET-MAD (124 atoms): 150 s on 16 vCPUs (Intel Xeon).", "r²SCAN+rVV10 relaxation of a slab (124 atoms): 1,057 s on 60 vCPUs (Intel Xeon).", "r²SCAN+rVV10 relaxation of a slab, 4 runs (60 to 64 atoms): 86 to 386 s each on 16 vCPUs (AMD EPYC, Intel Xeon).", "r²SCAN+rVV10 levels of a slab (124 atoms): 106 s on 60 vCPUs (Intel Xeon)."]}